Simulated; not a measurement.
{"formula": "In15SnO24", "space_group": "C2", "property": "electric field gradients and quadrupole couplings", "method": {"name": "r²SCAN", "program": "dft", "known_error": "In our tests on 74 crystals, 83 quadrupole couplings of various elements lay typically 10% from the measured ones, and within 25% four times in five, though small ones can be far off."}, "notes": ["The gradients are for atoms at rest. Vzz is the tensor's principal value of largest size. A coupling is the size of eQVzz/h, for the isotope's tabulated quadrupole moment Q (Stone, IAEA, INDC(NDS)-0833, 2021). A site's number counts its element's sites in the structure's order.", "Spin–orbit coupling is left out, which can move the gradients at and beside In and Sn. In our tests it moved some heavy elements' by next to nothing, and Bi's in Bi₂Se₃ by over half."], "caution": "Some of these results are doubtful; see the notes after them.", "values": {"sites": {"In1": {"Vzz_1e21_V_per_m2": -4.74, "asymmetry": 0.84, "Vzz_axis": "at 46° to its shortest bond (to O)", "isotope": "115In", "quadrupole_coupling_size_MHz": 88.5, "highest_NQR_line_MHz": 13.9}, "In2": {"Vzz_1e21_V_per_m2": 6.39, "asymmetry": 0.82, "Vzz_axis": "at 88° to its shortest bond (to O)", "isotope": "115In", "quadrupole_coupling_size_MHz": 119, "highest_NQR_line_MHz": 18.7}, "In3": {"Vzz_1e21_V_per_m2": 5.88, "asymmetry": 0.86, "Vzz_axis": "at 87° to its shortest bond (to O)", "isotope": "115In", "quadrupole_coupling_size_MHz": 110, "highest_NQR_line_MHz": 17.2}, "In4": {"Vzz_1e21_V_per_m2": 8.99, "asymmetry": 0.22, "Vzz_axis": "at 63° to its shortest bond (to O)", "isotope": "115In", "quadrupole_coupling_size_MHz": 168, "highest_NQR_line_MHz": 27.9}, "In5": {"Vzz_1e21_V_per_m2": 8.54, "asymmetry": 0.32, "Vzz_axis": "at 68° to its shortest bond (to O)", "isotope": "115In", "quadrupole_coupling_size_MHz": 159, "highest_NQR_line_MHz": 26.4}, "In6": {"Vzz_1e21_V_per_m2": -5.52, "asymmetry": 0.65, "Vzz_axis": "at 28° to its shortest bond (to O)", "isotope": "115In", "quadrupole_coupling_size_MHz": 103, "highest_NQR_line_MHz": 16.6}, "In7": {"Vzz_1e21_V_per_m2": 6.98, "asymmetry": 0.77, "Vzz_axis": "at 87° to its shortest bond (to O)", "isotope": "115In", "quadrupole_coupling_size_MHz": 130, "highest_NQR_line_MHz": 20.7}, "In8": {"Vzz_1e21_V_per_m2": -4.93, "asymmetry": 0.53, "Vzz_axis": "at 56° to its shortest bond (to O)", "isotope": "115In", "quadrupole_coupling_size_MHz": 92.0, "highest_NQR_line_MHz": 15.0}, "In9": {"Vzz_1e21_V_per_m2": 8.34, "asymmetry": 0.65, "Vzz_axis": "at 84° to its shortest bond (to O)", "isotope": "115In", "quadrupole_coupling_size_MHz": 156, "highest_NQR_line_MHz": 25.0}, "Sn": {"Vzz_1e21_V_per_m2": -4.92, "asymmetry": 0.81}, "O1": {"Vzz_1e21_V_per_m2": 4.28, "asymmetry": 0.8, "isotope": "17O", "quadrupole_coupling_size_MHz": 2.65, "highest_NQR_line_MHz": 0.724}, "O2": {"Vzz_1e21_V_per_m2": -2.85, "asymmetry": 0.28, "isotope": "17O", "quadrupole_coupling_size_MHz": 1.77, "highest_NQR_line_MHz": 0.522}, "O3": {"Vzz_1e21_V_per_m2": -2.08, "asymmetry": 0.49, "isotope": "17O", "quadrupole_coupling_size_MHz": 1.29, "highest_NQR_line_MHz": 0.371}, "O4": {"Vzz_1e21_V_per_m2": -2.31, "asymmetry": 0.42, "isotope": "17O", "quadrupole_coupling_size_MHz": 1.43, "highest_NQR_line_MHz": 0.415}, "O5": {"Vzz_1e21_V_per_m2": 4.47, "asymmetry": 0.92, "isotope": "17O", "quadrupole_coupling_size_MHz": 2.77, "highest_NQR_line_MHz": 0.742}, "O6": {"Vzz_1e21_V_per_m2": -2.5, "asymmetry": 0.27, "isotope": "17O", "quadrupole_coupling_size_MHz": 1.55, "highest_NQR_line_MHz": 0.458}, "O7": {"Vzz_1e21_V_per_m2": -2.23, "asymmetry": 0.33, "isotope": "17O", "quadrupole_coupling_size_MHz": 1.38, "highest_NQR_line_MHz": 0.406}, "O8": {"Vzz_1e21_V_per_m2": -2.14, "asymmetry": 0.52, "isotope": "17O", "quadrupole_coupling_size_MHz": 1.32, "highest_NQR_line_MHz": 0.379}, "O9": {"Vzz_1e21_V_per_m2": -1.04, "asymmetry": 0.92, "isotope": "17O", "quadrupole_coupling_size_MHz": 0.643, "highest_NQR_line_MHz": 0.172}, "O10": {"Vzz_1e21_V_per_m2": -2.28, "asymmetry": 0.35, "isotope": "17O", "quadrupole_coupling_size_MHz": 1.41, "highest_NQR_line_MHz": 0.413}, "O11": {"Vzz_1e21_V_per_m2": -2.72, "asymmetry": 0.33, "isotope": "17O", "quadrupole_coupling_size_MHz": 1.68, "highest_NQR_line_MHz": 0.494}, "O12": {"Vzz_1e21_V_per_m2": -2.45, "asymmetry": 0.21, "isotope": "17O", "quadrupole_coupling_size_MHz": 1.52, "highest_NQR_line_MHz": 0.452}}}, "structure": {"cell": {"a": 14.371, "b": 10.167, "c": 10.181, "beta": 134.89}, "sites": [["In", "2a", 0, -0.0001, 0], ["In", "2a", 0, 0.5, 0], ["In", "2b", 0, 0.4339, 0.5], ["In", "4c", 0, 0.7164, 0.2493], ["In", "4c", 0.0017, 0.2166, 0.7517], ["In", "4c", 0.2165, 0.4681, 0.9667], ["In", "4c", 0.2173, 0.9664, 0.466], ["In", "4c", 0.2491, 0.2161, 0.2163], ["In", "4c", 0.2498, 0.7168, 0.2825], ["Sn", "2b", 0, 0.9321, 0.5], ["O", "4c", 0.0916, 0.0797, 0.486], ["O", "4c", 0.0957, 0.5868, 0.7055], ["O", "4c", 0.0957, 0.8491, 0.207], ["O", "4c", 0.098, 0.3488, 0.9885], ["O", "4c", 0.1271, 0.8645, 0.7758], ["O", "4c", 0.1319, 0.0764, 0.9785], ["O", "4c", 0.1317, 0.3537, 0.4774], ["O", "4c", 0.134, 0.5766, 0.2881], ["O", "4c", 0.1346, 0.8147, 0.5212], ["O", "4c", 0.1392, 0.6223, 0.0209], ["O", "4c", 0.1408, 0.1221, 0.2614], ["O", "4c", 0.1411, 0.3136, 0.7597]], "relaxed_in": "r²SCAN", "starting_structure": "a calculated one from the Alexandria database"}, "ground_state": {"method": "r²SCAN", "program": "dft", "energy_above_hull_meV_per_atom": 5, "magnetic_order": "none"}, "notes_on_the_results": {"notes": ["By Löwdin's projections, In4's p orbital along the axis of Vzz holds 0.36 electrons, and the two across it 0.40 each on average; In5's p orbital along the axis of Vzz holds 0.36 electrons, and the two across it 0.39 each on average; In9's p orbital along the axis of Vzz holds 0.37 electrons, and the two across it 0.39 each on average. These counts move charge from anions to cations, so they compare only between sites with like neighbours, and to about 0.03 electron. In our tests an imbalance of under 0.2 electron followed the gradient poorly.", "At Sn, O1, O2, O3, O4, O5, O6, O7, O8, O9, O10, O11 and O12, a coarser mesh of k-points may change the gradient by up to a quarter, or by 0.04 × 10²¹ V/m² where it is small.", "Where the asymmetry is near 1, Vzz's sign and axis say little.", "The remaining notes are on the crystal's structure and ground state.", "The ground state's Fermi level lies about 1.7 eV above a gap of about 1.5 eV, with 1 electron between them for every 40 atoms."]}, "run_times": {"this_property": ["r²SCAN single point with electric field gradients, 2 runs (40 atoms): 34 s (105 k-points) and 43 s (192 k-points) on 16 vCPUs (AMD EPYC).", "r²SCAN single point (40 atoms, 192 k-points): 74 s on 16 vCPUs (AMD EPYC).", "Together these used 40 vCPU-minutes."]}}